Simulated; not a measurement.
{"formula": "Na3AlF6", "space_group": "P2_1/c", "property": "dielectric response", "method": {"name": "r²SCAN perturbation theory, at 0 K", "program": "dft", "known_error": "In our tests against measurements, in r²SCAN, electronic permittivities of main-group and closed-shell compounds were typically 4% too high (65 crystals), and static ones under 20 were 4% off (85, mostly measured at room temperature)."}, "notes": ["The indices and the reflectance, at normal incidence, hold well below the gap and above the vibrations, and the polarisability is by Clausius and Mossotti's relation. A single permittivity is a mean over directions, and the single index and the reflectance follow from the mean electronic permittivity. The principal indices are listed lowest first, and the birefringence is their spread.", "Tensors have x along a and y in the plane of a and b, and a Born tensor is that of the atom at its site's listed position, with a row for each direction of the field. An element's sites are numbered in the structure's order.", "The listed frequencies are harmonic, at Γ and transverse, with each degenerate set given once. Stability away from Γ wasn't calculated.", "The remaining notes are on the crystal's structure and ground state.", "The gap of a halide in r²SCAN is typically 25 to 35% too narrow, by our tests."], "caution": "The crystal's structure or ground state is in some doubt; see the notes after the results.", "values": {"static_permittivity": 6.07, "electronic_permittivity": 1.84, "ionic_permittivity": 4.23, "refractive_index": 1.36, "principal_refractive_indices": [1.355, 1.356, 1.357], "birefringence": 0.002, "reflectance_below_the_gap": 0.023, "electronic_polarisability_Å3_per_formula_unit": 6.01, "static_permittivity_tensor": [[5.16, 0, -0.39], [0, 5.08, 0], [-0.39, 0, 7.96]], "electronic_permittivity_tensor": [[1.84, 0, 0], [0, 1.84, 0], [0, 0, 1.84]], "born_charges_e": [{"site": "Na1", "mean": 1.04, "tensor": [[1.04, 0.01, -0.02], [-0.01, 1.05, 0.01], [0.02, 0.02, 1.05]]}, {"site": "Na2", "mean": 1.06, "tensor": [[1.06, 0, 0.01], [0.01, 1.06, 0.02], [0, 0.02, 1.07]]}, {"site": "Al", "mean": 2.7, "tensor": [[2.7, 0.01, 0.02], [0.01, 2.69, 0], [0.01, 0, 2.69]]}, {"site": "F1", "mean": -0.98, "tensor": [[-1.1, 0.17, -0.04], [0.17, -0.96, 0.04], [-0.05, 0.04, -0.87]]}, {"site": "F2", "mean": -0.98, "tensor": [[-0.94, -0.16, -0.08], [-0.16, -1.13, -0.1], [-0.08, -0.09, -0.88]]}, {"site": "F3", "mean": -0.97, "tensor": [[-0.89, 0, 0.11], [0.01, -0.84, 0.06], [0.11, 0.06, -1.19]]}], "infrared_active_frequencies_cm-1": [88, 94, 136, 143, 158, 160, 165, 179, 191, 202, 214, 221, 236, 236, 243, 255, 262, 263, 270, 278, 289, 390, 391, 408, 411, 413, 420, 567, 573, 580, 602, 609, 627], "permittivity_that_each_adds": [0.09, 1.04, 0.09, 0.0, 0.33, 0.23, 0.13, 0.54, 0.13, 0.01, 0.2, 0.15, 0.09, 0.03, 0.04, 0.01, 0.14, 0.07, 0.07, 0.14, 0.03, 0.04, 0.05, 0.04, 0.02, 0.0, 0.0, 0.11, 0.17, 0.17, 0.01, 0.07, 0.0], "other_optical_frequencies_cm-1": [90, 93, 93, 135, 139, 148, 171, 177, 207, 217, 218, 224, 315, 324, 336, 345, 350, 350, 399, 406, 408, 451, 548, 549], "highest_polar_longitudinal_frequency_cm-1": 683}, "measured": ["The measured refractive index is 1.338, for visible light polarised along b (quoted by Fleischer et al., U.S. Geological Survey Bulletin 1627, 1984). In this crystal's measurements, a, b and c should be those of about 5.41, 5.59 and 9.45 Å. They haven't been renamed to suit the calculated cell, which may name its axes otherwise, as may the papers.", "An index that is measured with visible or near-infrared light lies above its long-wavelength limit, and the more so the nearer the light is to the gap.", "Measured: highest zone-centre phonon 608 cm⁻¹ (powder, 295 K, ATR infrared).", "Measured: refractive index 1.338.", "Measured: refractive index 1.35 (at 5000 nm).", "Measured: refractive index 1.3389 (cryolite, at 589 nm, anisotropic crystal).", "Measured: size of the birefringence 0.001 (cryolite, single crystal, at 589 nm).", "Measured: size of the birefringence 0.001 (cryolite, monoclinic, at 589 nm, maximum birefringence).", "Measured: static permittivity 6 (bulk value)."], "structure": {"cell": {"a": 5.354, "b": 5.586, "c": 9.36, "beta": 124.57}, "sites": [["Na", "2a", 0, 0, 0], ["Na", "4e", 0.2287, 0.0583, 0.7465], ["Al", "2d", 0.5, 0, 0.5], ["F", "4e", 0.1767, 0.1748, 0.4513], ["F", "4e", 0.2687, 0.7307, 0.4333], ["F", "4e", 0.3896, 0.0479, 0.2799]], "relaxed_in": "r²SCAN", "starting_structure": "a measured one from the Crystallography Open Database"}, "ground_state": {"method": "r²SCAN", "program": "dft", "energy_above_hull_meV_per_atom": 0, "magnetic_order": "none"}, "notes_on_the_results": {"notes": ["Of the 4.23 that the ions add to the mean permittivity, 1.04 comes from the vibration at 94 cm⁻¹ (kinetic energy 65% F, 23% Na and 13% Al) and 0.54 from that at 179 cm⁻¹ (49% F and 48% Na). The polar vibrations' mean frequency, weighted by what each adds and taken over inverse squares, is 147 cm⁻¹.", "The lowest optical vibration's kinetic energy is 59% F, 27% Na and 14% Al, and the highest one's 64% Al and 35% F.", "The structure's symmetry forbids piezoelectricity.", "The remaining notes are on the crystal's structure and ground state.", "Only estimates put some other structures of this formula higher, so one may still be lower. They rest partly on a stored DFT result in the DFT code's r²SCAN, and partly on structures that a learned potential relaxed, and DFT didn't."]}, "run_times": {"this_property": ["r²SCAN DFPT Γ-point phonons, permittivity and Born charges with their ground state (20 atoms, 36 k-points, further k-points of its own for the field's response): 35 s on 16 vCPUs (AMD EPYC)."]}}